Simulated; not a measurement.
{"series": "the reactions of one O vacancy (at O282, a vacancy of O) in a stack of nitrided SiO₂ on the polar faces of 4H-SiC, by the reagent", "what_changes": "the reagent", "about": "These values are gathered from the members' own records, and the series may have further members that aren't given here. A pair of members is compared in the methods that have both. The methods disagree on it if two put it in opposite orders, each by more than any stated margin, and it's otherwise too close to tell if one is within that margin. Signs are counted likewise. A percentage is null where the mean size is within the margin. Agreement between methods doesn't show that they're right.", "quantities": [{"quantity": "the barrier from the start, in eV", "methods_and_checks": [{"for": ["H that leaves"], "about": "Plane-wave PAW DFT, with waves that fade out about a cutoff of 510 eV and end at 561, the one k-point (¼, ¼, ¼) and 0.01 eV of Gaussian smearing. A learned potential proposed each route, and r²SCAN and HSE06 each relaxed its ends and its elastic band, unless a member's note says otherwise. The other hybrids are single points on HSE06's path, and the other functionals on r²SCAN's. Each member has its own lowest route, so the partner atoms can differ, as well as what the series changes. A route has a start and an end. Each is this route's own local minimum, with the reactants or the products side by side, and their lowest form can lie well under it. Against 10 measured activation energies of H₂'s reaction with dangling bonds and of the H's loss, with zero-point terms, HSE06 was 0.35 eV off on average (16% of their size). That missed our marks, but beat predicting no change between like cases. The others' mean misses were: HISS 0.36 eV (17%), r²SCAN 0.39 eV (18%). At the Si and Ge of a channel, its barriers counted from H₂ in the gas were on average 0.33 eV too low (21%), and its energies to free an H atom 0.48 eV too high (18%). Some of the measured barriers count from H₂ dissolved in the oxide, which could move that first error by 0.1 eV (6%) either way. Those are all in Si, SiGe, SiC or SiO₂, and no other material's, passivant's or step's energy was checked."}, {"for": ["HF", "H₂O"], "about": "Plane-wave PAW DFT, with waves that fade out about a cutoff of 510 eV and end at 561, the one k-point (¼, ¼, ¼) and 0.01 eV of Gaussian smearing. A learned potential proposed each route, and r²SCAN and HSE06 each relaxed its ends and its elastic band, unless a member's note says otherwise. The other hybrids are single points on HSE06's path, and the other functionals on r²SCAN's. Each member has its own lowest route, so the partner atoms can differ, as well as what the series changes. A route has a start and an end. Each is this route's own local minimum, with the reactants or the products side by side, and their lowest form can lie well under it. A site alone was relaxed once from the clean stack's structure, with no search for lower forms. Against 10 measured activation energies of H₂'s reaction with dangling bonds and of the H's loss, with zero-point terms, HSE06 was 0.35 eV off on average (16% of their size). That missed our marks, but beat predicting no change between like cases. The others' mean misses were: HISS 0.36 eV (17%), r²SCAN 0.39 eV (18%). At the Si and Ge of a channel, its barriers counted from H₂ in the gas were on average 0.33 eV too low (21%), and its energies to free an H atom 0.48 eV too high (18%). Some of the measured barriers count from H₂ dissolved in the oxide, which could move that first error by 0.1 eV (6%) either way. Those are all in Si, SiGe, SiC or SiO₂, and no other material's, passivant's or step's energy was checked."}], "members": [{"member": "H that leaves", "note": "The step is Si–H–Si → Si–Si + H on a nearby anion, in a cell of charge +1.", "HSE06": 2.63, "HISS": 2.89, "r²SCAN": 2.62}, {"member": "HF", "note": "The step is Si–Si + HF → Si–F + H–Si. In HSE06 and r²SCAN the program warned that an end may lie above its minimum, which would make the barrier from it too low.", "HSE06": 0.98, "HISS": 1.07, "r²SCAN": 0.82, "r²SCAN+rVV10": 0.81, "RPBE": 0.96}, {"member": "H₂O", "note": "The step is Si–Si + H₂O → Si–OH + H–Si.", "HSE06": 0.75, "HISS": 0.84, "r²SCAN": 0.75, "r²SCAN+rVV10": 0.75, "RPBE": 0.78}], "agreement": {"margin": 0.05, "all methods": {"on_each_member's_sign": {"agree": 3, "disagree": 0}, "on_each_pair's_order": {"agree": 3, "disagree": 0}}, "HISS against HSE06": {"on_each_member's_sign": {"agree": 3, "disagree": 0}, "on_each_pair's_order": {"agree": 3, "disagree": 0}, "mean_difference": 0.147, "mean_absolute_difference_as_percent_of_the_mean_size": 10.1, "mean_absolute_difference_in_changes_between_members_as_percent_of_their_mean_size": 9.0}, "r²SCAN against HSE06": {"on_each_member's_sign": {"agree": 3, "disagree": 0}, "on_each_pair's_order": {"agree": 3, "disagree": 0}, "mean_difference": -0.0567, "mean_absolute_difference_as_percent_of_the_mean_size": 3.9, "mean_absolute_difference_in_changes_between_members_as_percent_of_their_mean_size": 8.5}, "r²SCAN+rVV10 against HSE06": {"on_each_member's_sign": {"agree": 2, "disagree": 0}, "on_each_pair's_order": {"agree": 1, "disagree": 0}, "mean_difference": -0.085, "mean_absolute_difference_as_percent_of_the_mean_size": 9.8, "mean_absolute_difference_in_changes_between_members_as_percent_of_their_mean_size": 73.9}, "RPBE against HSE06": {"on_each_member's_sign": {"agree": 2, "disagree": 0}, "on_each_pair's_order": {"agree": 1, "disagree": 0}, "mean_difference": 0.005, "mean_absolute_difference_as_percent_of_the_mean_size": 2.9, "mean_absolute_difference_in_changes_between_members_as_percent_of_their_mean_size": 21.7}}}, {"quantity": "the reverse barrier, in eV", "methods_and_checks": [{"for": ["H that leaves"], "about": "Plane-wave PAW DFT, with waves that fade out about a cutoff of 510 eV and end at 561, the one k-point (¼, ¼, ¼) and 0.01 eV of Gaussian smearing. A learned potential proposed each route, and r²SCAN and HSE06 each relaxed its ends and its elastic band, unless a member's note says otherwise. The other hybrids are single points on HSE06's path, and the other functionals on r²SCAN's. Each member has its own lowest route, so the partner atoms can differ, as well as what the series changes. A route has a start and an end. Each is this route's own local minimum, with the reactants or the products side by side, and their lowest form can lie well under it. Against 10 measured activation energies of H₂'s reaction with dangling bonds and of the H's loss, with zero-point terms, HSE06 was 0.35 eV off on average (16% of their size). That missed our marks, but beat predicting no change between like cases. The others' mean misses were: HISS 0.36 eV (17%), r²SCAN 0.39 eV (18%). At the Si and Ge of a channel, its barriers counted from H₂ in the gas were on average 0.33 eV too low (21%), and its energies to free an H atom 0.48 eV too high (18%). Some of the measured barriers count from H₂ dissolved in the oxide, which could move that first error by 0.1 eV (6%) either way. Those are all in Si, SiGe, SiC or SiO₂, and no other material's, passivant's or step's energy was checked."}, {"for": ["HF", "H₂O"], "about": "Plane-wave PAW DFT, with waves that fade out about a cutoff of 510 eV and end at 561, the one k-point (¼, ¼, ¼) and 0.01 eV of Gaussian smearing. A learned potential proposed each route, and r²SCAN and HSE06 each relaxed its ends and its elastic band, unless a member's note says otherwise. The other hybrids are single points on HSE06's path, and the other functionals on r²SCAN's. Each member has its own lowest route, so the partner atoms can differ, as well as what the series changes. A route has a start and an end. Each is this route's own local minimum, with the reactants or the products side by side, and their lowest form can lie well under it. A site alone was relaxed once from the clean stack's structure, with no search for lower forms. Against 10 measured activation energies of H₂'s reaction with dangling bonds and of the H's loss, with zero-point terms, HSE06 was 0.35 eV off on average (16% of their size). That missed our marks, but beat predicting no change between like cases. The others' mean misses were: HISS 0.36 eV (17%), r²SCAN 0.39 eV (18%). At the Si and Ge of a channel, its barriers counted from H₂ in the gas were on average 0.33 eV too low (21%), and its energies to free an H atom 0.48 eV too high (18%). Some of the measured barriers count from H₂ dissolved in the oxide, which could move that first error by 0.1 eV (6%) either way. Those are all in Si, SiGe, SiC or SiO₂, and no other material's, passivant's or step's energy was checked."}], "members": [{"member": "H that leaves", "note": "The step is Si–H–Si → Si–Si + H on a nearby anion, in a cell of charge +1.", "HSE06": 1.26, "HISS": 1.38, "r²SCAN": 1.11}, {"member": "HF", "note": "The step is Si–Si + HF → Si–F + H–Si. In HSE06 and r²SCAN the program warned that an end may lie above its minimum, which would make the barrier from it too low.", "HSE06": 3.32, "HISS": 3.68, "r²SCAN": 3.31, "r²SCAN+rVV10": 3.28, "RPBE": 2.87}, {"member": "H₂O", "note": "The step is Si–Si + H₂O → Si–OH + H–Si.", "HSE06": 2.59, "HISS": 2.93, "r²SCAN": 2.64, "r²SCAN+rVV10": 2.6, "RPBE": 2.27}], "agreement": {"margin": 0.05, "all methods": {"on_each_member's_sign": {"agree": 3, "disagree": 0}, "on_each_pair's_order": {"agree": 3, "disagree": 0}}, "HISS against HSE06": {"on_each_member's_sign": {"agree": 3, "disagree": 0}, "on_each_pair's_order": {"agree": 3, "disagree": 0}, "mean_difference": 0.273, "mean_absolute_difference_as_percent_of_the_mean_size": 11.4, "mean_absolute_difference_in_changes_between_members_as_percent_of_their_mean_size": 11.7}, "r²SCAN against HSE06": {"on_each_member's_sign": {"agree": 3, "disagree": 0}, "on_each_pair's_order": {"agree": 3, "disagree": 0}, "mean_difference": -0.0367, "mean_absolute_difference_as_percent_of_the_mean_size": 2.9, "mean_absolute_difference_in_changes_between_members_as_percent_of_their_mean_size": 9.7}, "r²SCAN+rVV10 against HSE06": {"on_each_member's_sign": {"agree": 2, "disagree": 0}, "on_each_pair's_order": {"agree": 1, "disagree": 0}, "mean_difference": -0.015, "mean_absolute_difference_as_percent_of_the_mean_size": 0.8, "mean_absolute_difference_in_changes_between_members_as_percent_of_their_mean_size": 6.8}, "RPBE against HSE06": {"on_each_member's_sign": {"agree": 2, "disagree": 0}, "on_each_pair's_order": {"agree": 1, "disagree": 0}, "mean_difference": -0.385, "mean_absolute_difference_as_percent_of_the_mean_size": 13.0, "mean_absolute_difference_in_changes_between_members_as_percent_of_their_mean_size": 17.8}}}, {"quantity": "the reaction energy, in eV", "methods_and_checks": [{"for": ["H that leaves"], "about": "Plane-wave PAW DFT, with waves that fade out about a cutoff of 510 eV and end at 561, the one k-point (¼, ¼, ¼) and 0.01 eV of Gaussian smearing. A learned potential proposed each route, and r²SCAN and HSE06 each relaxed its ends and its elastic band, unless a member's note says otherwise. The other hybrids are single points on HSE06's path, and the other functionals on r²SCAN's. Each member has its own lowest route, so the partner atoms can differ, as well as what the series changes. A route has a start and an end. Each is this route's own local minimum, with the reactants or the products side by side, and their lowest form can lie well under it. Against 10 measured activation energies of H₂'s reaction with dangling bonds and of the H's loss, with zero-point terms, HSE06 was 0.35 eV off on average (16% of their size). That missed our marks, but beat predicting no change between like cases. The others' mean misses were: HISS 0.36 eV (17%), r²SCAN 0.39 eV (18%). At the Si and Ge of a channel, its barriers counted from H₂ in the gas were on average 0.33 eV too low (21%), and its energies to free an H atom 0.48 eV too high (18%). Some of the measured barriers count from H₂ dissolved in the oxide, which could move that first error by 0.1 eV (6%) either way. Those are all in Si, SiGe, SiC or SiO₂, and no other material's, passivant's or step's energy was checked."}, {"for": ["HF", "H₂O"], "about": "Plane-wave PAW DFT, with waves that fade out about a cutoff of 510 eV and end at 561, the one k-point (¼, ¼, ¼) and 0.01 eV of Gaussian smearing. A learned potential proposed each route, and r²SCAN and HSE06 each relaxed its ends and its elastic band, unless a member's note says otherwise. The other hybrids are single points on HSE06's path, and the other functionals on r²SCAN's. Each member has its own lowest route, so the partner atoms can differ, as well as what the series changes. A route has a start and an end. Each is this route's own local minimum, with the reactants or the products side by side, and their lowest form can lie well under it. A site alone was relaxed once from the clean stack's structure, with no search for lower forms. Against 10 measured activation energies of H₂'s reaction with dangling bonds and of the H's loss, with zero-point terms, HSE06 was 0.35 eV off on average (16% of their size). That missed our marks, but beat predicting no change between like cases. The others' mean misses were: HISS 0.36 eV (17%), r²SCAN 0.39 eV (18%). At the Si and Ge of a channel, its barriers counted from H₂ in the gas were on average 0.33 eV too low (21%), and its energies to free an H atom 0.48 eV too high (18%). Some of the measured barriers count from H₂ dissolved in the oxide, which could move that first error by 0.1 eV (6%) either way. Those are all in Si, SiGe, SiC or SiO₂, and no other material's, passivant's or step's energy was checked."}], "members": [{"member": "H that leaves", "note": "The step is Si–H–Si → Si–Si + H on a nearby anion, in a cell of charge +1.", "HSE06": 1.37, "HISS": 1.51, "r²SCAN": 1.51}, {"member": "HF", "note": "The step is Si–Si + HF → Si–F + H–Si. In HSE06 and r²SCAN the program warned that an end may lie above its minimum, which would make the barrier from it too low.", "HSE06": -2.34, "HISS": -2.61, "r²SCAN": -2.49, "r²SCAN+rVV10": -2.47, "RPBE": -1.92}, {"member": "H₂O", "note": "The step is Si–Si + H₂O → Si–OH + H–Si.", "HSE06": -1.84, "HISS": -2.1, "r²SCAN": -1.89, "r²SCAN+rVV10": -1.86, "RPBE": -1.49}], "agreement": {"margin": 0.05, "all methods": {"on_each_member's_sign": {"agree": 3, "disagree": 0}, "on_each_pair's_order": {"agree": 3, "disagree": 0}}, "HISS against HSE06": {"on_each_member's_sign": {"agree": 3, "disagree": 0}, "on_each_pair's_order": {"agree": 3, "disagree": 0}, "mean_difference": -0.13, "mean_absolute_difference_as_percent_of_the_mean_size": 12.1, "mean_absolute_difference_in_changes_between_members_as_percent_of_their_mean_size": 11.1}, "r²SCAN against HSE06": {"on_each_member's_sign": {"agree": 3, "disagree": 0}, "on_each_pair's_order": {"agree": 3, "disagree": 0}, "mean_difference": -0.02, "mean_absolute_difference_as_percent_of_the_mean_size": 6.1, "mean_absolute_difference_in_changes_between_members_as_percent_of_their_mean_size": 7.8}, "r²SCAN+rVV10 against HSE06": {"on_each_member's_sign": {"agree": 2, "disagree": 0}, "on_each_pair's_order": {"agree": 1, "disagree": 0}, "mean_difference": -0.075, "mean_absolute_difference_as_percent_of_the_mean_size": 3.6, "mean_absolute_difference_in_changes_between_members_as_percent_of_their_mean_size": 22.0}, "RPBE against HSE06": {"on_each_member's_sign": {"agree": 2, "disagree": 0}, "on_each_pair's_order": {"agree": 1, "disagree": 0}, "mean_difference": 0.385, "mean_absolute_difference_as_percent_of_the_mean_size": 18.4, "mean_absolute_difference_in_changes_between_members_as_percent_of_their_mean_size": 14.0}}}, {"quantity": "the top's height over the separated reactants, with the site neutral, any molecule in the gas and any carrier at the band edge of 4H-SiC, in eV", "methods_and_checks": ["Plane-wave PAW DFT, with waves that fade out about a cutoff of 510 eV and end at 561, the one k-point (¼, ¼, ¼) and 0.01 eV of Gaussian smearing. A learned potential proposed each route, and r²SCAN and HSE06 each relaxed its ends and its elastic band, unless a member's note says otherwise. The other hybrids are single points on HSE06's path, and the other functionals on r²SCAN's. Each member has its own lowest route, so the partner atoms can differ, as well as what the series changes. A route has a start and an end. Each is this route's own local minimum, with the reactants or the products side by side, and their lowest form can lie well under it. A site alone was relaxed once from the clean stack's structure, with no search for lower forms. Against 10 measured activation energies of H₂'s reaction with dangling bonds and of the H's loss, with zero-point terms, HSE06 was 0.35 eV off on average (16% of their size). That missed our marks, but beat predicting no change between like cases. The others' mean misses were: HISS 0.36 eV (17%), r²SCAN 0.39 eV (18%). At the Si and Ge of a channel, its barriers counted from H₂ in the gas were on average 0.33 eV too low (21%), and its energies to free an H atom 0.48 eV too high (18%). Some of the measured barriers count from H₂ dissolved in the oxide, which could move that first error by 0.1 eV (6%) either way. Those are all in Si, SiGe, SiC or SiO₂, and no other material's, passivant's or step's energy was checked."], "members": [{"member": "HF", "note": "The step is Si–Si + HF → Si–F + H–Si. In HSE06 and r²SCAN the program warned that an end may lie above its minimum, which would make the barrier from it too low.", "HSE06": 0.72, "HISS": 0.78, "r²SCAN": 0.46, "r²SCAN+rVV10": 0.3, "RPBE": 0.88}, {"member": "H₂O", "note": "The step is Si–Si + H₂O → Si–OH + H–Si.", "HSE06": 0.44, "HISS": 0.48, "r²SCAN": 0.23, "r²SCAN+rVV10": 0.01, "RPBE": 0.77}], "agreement": {"margin": 0.05, "all methods": {"on_each_member's_sign": {"agree": 1, "disagree": 0, "too_close_to_tell": 1}, "on_each_pair's_order": {"agree": 1, "disagree": 0}}, "HISS against HSE06": {"on_each_member's_sign": {"agree": 2, "disagree": 0}, "on_each_pair's_order": {"agree": 1, "disagree": 0}, "mean_difference": 0.05, "mean_absolute_difference_as_percent_of_the_mean_size": 8.6, "mean_absolute_difference_in_changes_between_members_as_percent_of_their_mean_size": 7.1}, "r²SCAN against HSE06": {"on_each_member's_sign": {"agree": 2, "disagree": 0}, "on_each_pair's_order": {"agree": 1, "disagree": 0}, "mean_difference": -0.235, "mean_absolute_difference_as_percent_of_the_mean_size": 40.5, "mean_absolute_difference_in_changes_between_members_as_percent_of_their_mean_size": 17.9}, "r²SCAN+rVV10 against HSE06": {"on_each_member's_sign": {"agree": 1, "disagree": 0, "too_close_to_tell": 1}, "on_each_pair's_order": {"agree": 1, "disagree": 0}, "mean_difference": -0.425, "mean_absolute_difference_as_percent_of_the_mean_size": 73.3, "mean_absolute_difference_in_changes_between_members_as_percent_of_their_mean_size": 3.6}, "RPBE against HSE06": {"on_each_member's_sign": {"agree": 2, "disagree": 0}, "on_each_pair's_order": {"agree": 1, "disagree": 0}, "mean_difference": 0.245, "mean_absolute_difference_as_percent_of_the_mean_size": 42.2, "mean_absolute_difference_in_changes_between_members_as_percent_of_their_mean_size": 60.7}}}]}